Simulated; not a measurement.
{"fragment": "H2", "formula": "H2", "covered_by": "(EtCp)*, 4 in the cell, or 2.2 a nm²", "abbreviations": {"EtCp": "ethylcyclopentadienyl, C7H9"}, "face": "Ir(211)", "about": "Part of a network of reactions for the thermal atomic layer deposition of Ir on itself. The slab was cut from the crystal at rev-vdW-DF2's lattice (a = 3.859 Å), and is 8.5 Å thick, with its lowest 50% of atoms held. It has (111) terraces three atoms wide, between (100) steps. In rev-vdW-DF2's tests of this slab with Cl, CO and an adatom, a finer k-mesh than the energies' moved an energy of adsorption by up to 0.008 eV (0.4%), a wider cell (where the site was the same) by 0.009 eV (0.5%), and more held layers by 0.02 eV (1.2%), where the percentages are of those energies' mean size.", "method": "Plane-wave PAW DFT in our DFT code. rev-vdW-DF2 made the structures and vibrations, from starts that learned potentials proposed, and r²SCAN+rVV10, optB88-vdW and RPBE are single points on those structures. optB88-vdW is close kin to rev-vdW-DF2, so their agreement shows little. RPBE has no dispersion, so it binds large fragments too weakly, to the slab and to each other. A star marks what is adsorbed. Energies are electronic, with no zero-point energy unless they say so. PET-MAD ran with D3 dispersion. The slab is Ir120, with its lowest 60 atoms held, in a cell of 1.82 nm² by 27.5 Å, with a dipole correction. Its k-mesh is 2×2 shifted for structures and 2×2 shifted for energies, which are extrapolated from a Gaussian smearing of 0.2 eV. Each energy had a search for lower electronic states. rev-vdW-DF2's also tested for a magnet, and the other methods have spin only where it found one. In a bond or a structure the slab's atoms are marked (s) and the layer's (l), and z is from the slab's highest atom under the layer alone. Atoms count as bonded within 1.22 times the sum of their covalent radii plus 0.1 Å, and hollows of different stacking aren't told apart. Wavenumbers are with the slab held still, so by the reduced mass the stretch of a bond to one of its atoms is too low, by up to about half where that atom is much the lighter. The layer is held still too, so the stretch of a heavy atom's bond to one of its light atoms can be several times too low. The layer's copies are spectators, and whatever the equation names is added to them. Every structure has that same count, which stay whole on the slab but are arranged anew, and its energy is taken against the layer alone, as its own search arranged it, which needn't be the lowest way. What is added can squeeze the spectators into the rest of a small cell, which can cost more than on a wide face at this coverage. Only a metal atom that is added, bare or in a complex, may bond to spectators, and not if one of its ligands is their like. Any other bond to one counts as another species, and so as another step. Whether such a layer would form, or last at a process's temperature, isn't tested here.", "the_layer_alone_in_rev-vdW-DF2": {"copies_by_their_bonds": {"C to 1 Ir (×4)": 2, "C to 1 Ir (×5)": 2}}, "known_errors": ["Against 9 binding energies of H, O and small molecules on Ru, Rh and Ir, derived from measurements, the mean absolute error was 0.33 eV (29% of the mean size) in rev-vdW-DF2, 0.49 (43%) in r²SCAN+rVV10, 0.33 (29%) in optB88-vdW and 0.29 (25%) in RPBE. In rev-vdW-DF2, all of them were too strong. RPBE's error is mostly that of NH₃ and two alkanes, which it binds too weakly or not at all. In rev-vdW-DF2, 7 differences between them of over 0.2 eV (0.61 on average) were 25% off, and 100% had the right sign. So rev-vdW-DF2 missed our pass mark (0.2 eV and 25%, with differences under 50% off and 85% right in sign). Trends between faces are barely tested. No measured case had a halogen, a precursor or a large ligand, or was on Mo or a compound.", "That check is of clean faces. Among spectators only two values were checked, water's binding among O on Ru and CO's barrier to burning among O on Rh (with 0.44 of a layer, against the measured 0.5), and the mean absolute error was 0.18 eV (20% of the mean size) in rev-vdW-DF2, 0.33 (37%) in r²SCAN+rVV10, 0.18 (21%) in optB88-vdW and 0.27 (30%) in RPBE. These are too few for a pass.", "A lower arrangement may exist. A fragment that is no step's reactant has seldom had such a start.", "Of 161 random states and tops on covered faces, a search twice as long from another seed found one lower by over 0.1 eV for 29 (18%), by 1.12 eV at most, and only a higher one for 25. It found one for 1 of the 2 that had none.", "In 14 random cases with no spin in the narrower cells, VASP's r²SCAN+rVV10 gave the saddles' heights over their two ends within 0.008 eV of this program's on average (1.0% of their mean size), and 0.04 eV at worst."], "search": "The learned potential PET-MAD relaxed 56 starts, and then 48 changes to the lowest. The starts brought the free molecule down onto the layer or into a hole in it, or took its poses from the clean face, so a lower form may lie behind a barrier. Some were set aside, as it broke up (5 starts). Another learned potential relaxed the lowest again. DFT relaxed 4 of the proposed structures.", "reaction": "H2(g) → H2*", "its_energy_eV": {"covered": {"rev-vdW-DF2": -0.07, "r²SCAN+rVV10": -0.06, "optB88-vdW": -0.09, "RPBE": 0.04, "range": "0.13 eV, of values near zero (0.03 eV without RPBE)", "signs": "differ, but only by RPBE's"}, "clean": {"rev-vdW-DF2": -0.06, "r²SCAN+rVV10": -0.07, "optB88-vdW": -0.07, "RPBE": 0.02}}, "rise_from_the_clean_face_eV": {"rev-vdW-DF2": -0.01, "r²SCAN+rVV10": 0.01, "optB88-vdW": -0.01, "RPBE": 0.03, "range": "0.04 eV, of values near zero (0.02 eV without RPBE)", "signs": "too near zero to tell"}, "in_rev-vdW-DF2": {"bonded": "it lies clear of the slab", "bonded_on_the_clean_face": "no bond to the slab", "bonds_to_the_slab_Å": "none, and the nearest contact is 3.95 Å", "own_bonds_Å": {"H1–H2": 0.75}, "bader_charge_e": -0.0, "bader_charges_e": {"H1": -0.0, "H2": -0.0}, "work_function_eV": {"the_layer_alone": 3.84, "with_it": 3.83}, "wavenumbers_cm-1": "82 112 123 178 198 4272", "to_the_nearest_spectators_Å": ["H1–H(l) 2.48", "H1–H(l) 2.59", "H1–H(l) 2.62"], "structure_Å": "H1 0.00 0.00 3.83; H2 -0.16 0.32 4.49; H(l) 1.56 -1.39 2.49; H(l) 0.63 2.05 2.39; H(l) -2.34 -0.31 2.69"}, "notes": ["Some of the clean face's values are from a cell of another width."], "doubts": ["Some of these results are doubtful; see the notes after them."], "notes_on_the_results": {"doubts": ["In rev-vdW-DF2 4 of 5 starts of H2* on the clean face didn't stay as they were. The lowest of those became 2 H*, 1.46 eV below the given state, which may be short-lived.", "On PET-MAD 32 of 40 starts of H2* on the clean face broke up, so it may split as it lands. Its state is only the lowest that stayed whole."]}, "run_times": ["a search for a fragment's layers with the learned potential PET-MAD (280 atoms): 9,107 s on 16 vCPUs (Intel Xeon).", "anneals by molecular dynamics, and relaxations with a learned potential, and not DFT (184 atoms): 149 s on one shared H100.", "relaxations with a learned potential, and not DFT, 2 runs (184 to 186 atoms): 2 to 3 s each on one shared H100.", "rev-vdW-DF2 relaxation of a slab in our DFT code, 8 runs (184 to 186 atoms): 520 to 1,502 s each on 16 vCPUs (AMD EPYC).", "rev-vdW-DF2 single point on a slab in our DFT code, with a search for lower electronic states, 4 runs (184 to 186 atoms): 191 to 754 s each on 16 vCPUs (AMD EPYC, Intel Xeon).", "a search for a fragment's poses with the learned potential PET-MAD (122 atoms): 395 s on 16 vCPUs (AMD EPYC).", "a search for a fragment's poses among spectators with the learned potential PET-MAD (186 atoms): 1,119 s on 16 vCPUs (AMD EPYC).", "r²SCAN+rVV10 single point on a slab in our DFT code, with a search for lower electronic states, 2 runs (184 to 186 atoms): 364 to 1,109 s each on 16 vCPUs (AMD EPYC, Intel Xeon).", "optB88-vdW single point on a slab in our DFT code, with a search for lower electronic states, 2 runs (184 to 186 atoms): 162 to 200 s each on 16 vCPUs (Intel Xeon).", "RPBE single point on a slab in our DFT code, with a search for lower electronic states, 2 runs (184 to 186 atoms): 123 to 201 s each on 16 vCPUs (AMD EPYC, Intel Xeon).", "rev-vdW-DF2 force constants of an adsorbate by finite differences in our DFT code (186 atoms): 572 s on 16 vCPUs (AMD EPYC)."]}